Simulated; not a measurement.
{"formula": "Ru2HfSn", "space_group": "Fm-3m", "property": "relaxed structure and ground state", "method": {"name": "HSEsol", "program": "dft", "in_general": "The crystal is relaxed with density functional theory in a plane-wave PAW code, using HSEsol, a hybrid of PBEsol with a quarter of exact exchange at short range, with spin. DFT starts from a learned potential's guess (PET-MAD or PET-OMat) where that lies near the starting structure, and from the starting structure too where the guess goes far. A few collinear magnetic orders are tried wherever a moment survives, and the relaxation keeps the starting symmetry unless such an order lowers it. All this is at 0 K, for perfectly ordered crystals, without zero-point energy, spin–orbit coupling, a Hubbard U or long-range dispersion forces. Here r²SCAN relaxes each crystal first and searches its magnetic orders. HSEsol then relaxes it again on a coarser k-mesh, and its energy is corrected to the usual mesh by the change that r²SCAN shows between the two. In HSE06, where we tested it, that leaves an error of about 2 meV per atom in an insulator, and up to 20 in a metal. Where both functionals give a crystal no moments and a gap of over 0.15 eV, and r²SCAN shows that the coarser mesh displaces its structure, that is corrected in the same way.", "caveats": ["HSEsol keeps HSE06's screening length, which HSE06's authors chose partly by its agreement with 13 solids' measured band gaps, and this crystal may have been among them."]}, "values": {"volume_Å3_per_atom": 15.91, "density_g_per_cm3": 13.03, "formation_energy_eV_per_atom": -0.893, "band_gap_eV": 0.34, "least_direct_gap_eV": 0.39, "magnetic_order": "none"}, "structure": {"cell": {"a": 6.338}, "sites": [["Ru", "8c", 0.25, 0.25, 0.25], ["Hf", "4a", 0, 0, 0], ["Sn", "4b", 0.5, 0.5, 0.5]], "relaxed_in": "HSEsol", "starting_structure": "a calculated one from the Materials Project", "before_relaxation": {"space_group": "Fm-3m", "cell": {"a": 6.402}, "sites": [["Ru", "8c", 0.25, 0.25, 0.25], ["Hf", "4a", 0, 0, 0], ["Sn", "4b", 0.5, 0.5, 0.5]]}}, "notes_on_the_results": {"notes": ["Relaxed Ru₂HfSn: space group Fm-3m, 4 atoms in the primitive cell, 15.91 Å³ per atom, 13.03 g/cm³", "Neighbours: Ru has 4 Sn at 2.74 Å, 4 Hf at 2.74 Å and 6 Ru at 3.17 Å. Hf has 8 Ru at 2.74 Å and 6 Sn at 3.17 Å. Sn has 8 Ru at 2.74 Å and 6 Hf at 3.17 Å.", "Formation energy: −0.893 eV per atom, from hcp Ru (space group P6_3/mmc), hcp Hf (space group P6_3/mmc) and grey Sn (space group Fd-3m).", "Magnetism: no moments. No lower state with moments came from a search in r²SCAN, or from a start with high spins in HSEsol.", "r²SCAN had relaxed the crystal to 16.41 Å³ per atom.", "Band gap (HSEsol): 0.34 eV, indirect, from Γ to X. The least direct gap is 0.39 eV, at Γ. On this structure r²SCAN has no gap."]}, "run_times": {"this_calculation": ["The learned potential PET-MAD, first guess at the structure, which DFT may not use (4 atoms): 13 s on 4 vCPUs (AMD EPYC).", "r²SCAN single point, 6 runs (4 atoms): from 4 s (8×8×8 k-mesh, spin-polarised, light settings) to 8 s (15×15×15 k-mesh) on 4 vCPUs, summing to 35 s.", "r²SCAN relaxation, 2 runs (4 atoms): 7 s (15×15×15 k-mesh, 2 steps) and 14 s (8×8×8 k-mesh, 5 steps) on 4 vCPUs (AMD EPYC).", "HSEsol single point, 4 runs (4 atoms): from 9 s (6×6×6 k-mesh) to 2.3 min (7×7×7 k-mesh, spin-polarised) on 16 vCPUs, summing to 5.0 min.", "HSEsol relaxation (4 atoms, 7×7×7 k-mesh, 5 steps): 90 s on 16 vCPUs (AMD EPYC).", "r²SCAN single point with band energies, 3 runs (4 atoms, 9×9×9 k-mesh): from 4 s (bands at 11 k-points) to 8 s (bands at 376 k-points) on 4 vCPUs (Intel Xeon), summing to 18 s.", "HSEsol single point with band energies, 3 runs (4 atoms, 6×6×6 k-mesh, bands at 2 k-points): 13 to 59 s each on 16 vCPUs, summing to 94 s.", "Together these used 2.2 vCPU-hours."]}}